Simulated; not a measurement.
{"formula": "V3W2Mo", "space_group": "Cmmm", "property": "electric field gradients and quadrupole couplings", "method": {"name": "r²SCAN", "program": "dft", "known_error": "In our tests on 74 crystals, 83 quadrupole couplings of various elements lay typically 10% from the measured ones, and within 25% four times in five, though small ones can be far off."}, "notes": ["The gradients are for atoms at rest. Vzz is the tensor's principal value of largest size. A coupling is the size of eQVzz/h, for the isotope's tabulated quadrupole moment Q (Stone, IAEA, INDC(NDS)-0833, 2021). A site's number counts its element's sites in the structure's order.", "Spin–orbit coupling is left out, which can move the gradients at and beside W. In our tests it moved some heavy elements' by next to nothing, and Bi's in Bi₂Se₃ by over half.", "We haven't compared a gradient at W1, W2 and W3 with measurement, so the known error doesn't cover it."], "caution": "Some of these results are doubtful; see the notes after them.", "structure": {"cell": {"a": 4.441, "b": 9.246, "c": 8.495}, "sites": [["V", "4k", 0, 0, 0.253], ["V", "8n", 0, 0.3332, 0.2503], ["W", "2b", 0.5, 0, 0], ["W", "2c", 0.5, 0, 0.5], ["W", "4i", 0, 0.1665, 0], ["Mo", "4j", 0, 0.1674, 0.5]], "relaxed_in": "r²SCAN", "starting_structure": "a calculated one from the Alexandria database"}, "values": {"sites": {"V1": {"Vzz_1e21_V_per_m2": -1.17, "asymmetry": 0.24, "Vzz_axis": "along c", "isotope": "51V", "quadrupole_coupling_size_MHz": 1.47, "highest_NQR_line_MHz": 0.313}, "V2": {"Vzz_1e21_V_per_m2": -1.46, "asymmetry": 0.28, "Vzz_axis": "at 21° to its shortest bond (to W)", "isotope": "51V", "quadrupole_coupling_size_MHz": 1.84, "highest_NQR_line_MHz": 0.391}, "W1": {"Vzz_1e21_V_per_m2": 11.4, "asymmetry": 0.53}, "W2": {"Vzz_1e21_V_per_m2": -7.14, "asymmetry": 0.76}, "W3": {"Vzz_1e21_V_per_m2": 10.2, "asymmetry": 0.61}, "Mo": {"Vzz_1e21_V_per_m2": -3.87, "asymmetry": 0.98, "isotope": "95Mo", "quadrupole_coupling_size_MHz": 2.06, "highest_NQR_line_MHz": 0.547}}}, "ground_state": {"method": "r²SCAN", "program": "dft", "energy_above_hull_meV_per_atom": 22, "magnetic_order": "none"}, "notes_on_the_results": {"notes": ["At V1, a coarser mesh of k-points changes the gradient by 8%.", "At V2, a coarser mesh of k-points changes the gradient by 6%.", "By Löwdin's projections, V1's d orbitals hold 3.94 electrons, and dxy + dx²−y² − (dxz + dyz)/2 − dz² is −0.05, with z along the axis of Vzz; V2's d orbitals hold 3.95 electrons, and dxy + dx²−y² − (dxz + dyz)/2 − dz² is −0.07, with z along the axis of Vzz. These counts move charge from anions to cations, so they compare only between sites with like neighbours, and to about 0.03 electron. A positive imbalance makes Vzz more positive, but uneven p orbitals, which aren't counted, often outweigh it.", "At W1, W2, W3 and Mo, a coarser mesh of k-points may change the gradient by up to a quarter, or by 0.04 × 10²¹ V/m² where it is small.", "Where the asymmetry is near 1, Vzz's sign and axis say little."]}, "run_times": {"this_property": ["r²SCAN single point with electric field gradients, 2 runs (12 atoms): 9 s (540 k-points) and 16 s (1,080 k-points) on 16 vCPUs (AMD EPYC).", "r²SCAN single point (12 atoms, 540 k-points): 15 s on 16 vCPUs (AMD EPYC).", "Together these used 11 vCPU-minutes."]}}